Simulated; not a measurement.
{"formula": "TlCa2PuBr8", "space_group": "P2/m", "property": "refractive index and optical absorption", "method": {"name": "r²SCAN+rVV10 by independent particles, moved to HSE06's gap, without excitons, local fields, phonons or spin–orbit coupling", "program": "dft", "known_error": "We have no test on magnets, and in our tests on 54 other crystals with direct gaps over 1.2 eV, it missed the refractive index measured below the gap by 3% on average."}, "notes": ["Spin–orbit coupling, which is left out, splits a partly filled f shell, and may change the gap and this spectrum markedly.", "The onsets share the error of HSE06's gap. We have no test on such magnets, and in our tests on four magnetic dioxides of actinides HSE06 missed the measured gap by 0.3 eV on average.", "Coordinates of k are in the reciprocal axes of the conventional cell.", "The remaining notes are on the crystal's structure and ground state.", "A partly filled 5f shell has several states in r²SCAN, and a calculation can end in one that is up to 0.1 eV per atom above the lowest, with another gap and another ranking of the magnetic orders.", "r²SCAN puts the filled 5f levels of plutonium too high and the empty ones too low, so the real gap may be much wider than r²SCAN's, as it was by 1.5 to 2 eV in our tests of three dioxides.", "With spin–orbit coupling a gap in r²SCAN+rVV10 is usually too narrow, so it needn't be nearer the real one than the gap without.", "r²SCAN+rVV10 can choose the wrong magnetic order, or give one to a crystal that really has none."], "caution": "Some of these results are doubtful; see the notes after them.", "structure": {"cell": {"a": 6.699, "b": 8.881, "c": 6.988, "beta": 90.41}, "sites": [["Tl", "1a", 0, 0, 0], ["Ca", "2l", 0.5, 0.2457, 0.5], ["Pu", "1b", 0, 0.5, 0], ["Br", "2m", 0.2614, 0, 0.6243], ["Br", "2n", 0.2551, 0.5, 0.6563], ["Br", "4o", 0.2616, 0.2785, 0.1559]], "relaxed_in": "r²SCAN+rVV10", "starting_structure": "a calculated one from the Alexandria database"}, "values": {"refractive_index_at_long_wavelengths": 1.81, "electronic_permittivity": 3.28, "refractive_index_at_589_nm": 1.85, "refractive_index_at_589_nm_by_polarisation": {"at 8° from c": 1.83, "nearly perpendicular to the bc plane": 1.85, "along b": 1.86}, "birefringence_at_long_wavelengths": 0.027, "birefringence_at_589_nm": 0.028, "abbe_number": null, "onset_of_direct_absorption_at_1_per_μm_eV": 4.23, "onset_above_band_gap_eV": 1.58, "onset_of_direct_absorption_at_10_per_μm_eV": 5.22, "direct_absorption_at_589_nm_per_μm": 0, "efficiency_of_an_ideal_solar_cell_0.5_μm_thick_by_direct_absorption_percent": 0.8}, "ground_state": {"method": "r²SCAN+rVV10", "program": "dft", "energy_above_hull_meV_per_atom": 67, "magnetic_order": "ferromagnetic", "kind_of_order_is_decided_in_this_method": false}, "notes_on_the_results": {"notes": ["Every transition is moved up by 1.70 eV, which makes the least direct gap 2.66 eV, as in HSE06. That is also its band gap, to within 0.02 eV.", "The transition across r²SCAN+rVV10's least direct gap, at a point near k = (0.31, 0.05, 0.1), is forbidden or nearly so: its Kane energy 2|p|²/m is under 0.01 eV. No transition at that point up to 3.0 eV higher has a mean Kane energy of 1 eV.", "Direct absorption that is under 1 per μm, but can still matter in a thick piece, begins at the least direct gap of 2.66 eV.", "Some polarisation reaches 1 per μm at 3.52 eV, and each has done so by 4.36 eV. But they don't all reach it at once until 4.94 eV.", "Up to 10 eV, the mean ε₂, smoothed by 0.1 eV, has peaks of 0.56 at 5.2 eV, 1.2 at 6.0 eV and 6.1 at 8.1 eV.", "The mean index rises by 0.0271 from 656 to 486 nm, for an Abbe number of 31.3, which doesn't count, since the crystal absorbs at or near those wavelengths.", "Sunlight (AM1.5G) offers 4.5 mA/cm² above the band gap of 2.65 eV, of which a film 500 nm thick on a mirror, with no reflection at its front, absorbs 0.4. With only the radiative loss of a perfect absorber with that gap, a film's efficiency would be 0.8%. That is as uncertain as the absorption near the edge.", "The shift exceeds the gap that it corrects, so the strength of the absorption near the edge is uncertain. Where that absorption is strong, the index is uncertain too, even at long wavelengths. In a magnet one shift for all transitions is crude, and those within an ion's own shell, which colour many such crystals, are missing. With Tl and Pu, spin–orbit coupling could lower the edge by anything from almost nothing to about 1.2 eV, and no value from this spectrum is corrected for that. If p, d or f levels of Tl and Pu form a band edge, spin–orbit coupling mixes them, which can brighten a weak or forbidden transition, though not one that parity forbids, and can shrink the spread between polarisations. r²SCAN+rVV10 misplaces the f levels of Pu, so the transitions from or to them are unreliable.", "The remaining notes are on the crystal's structure and ground state.", "The ground state's moments on plutonium are the spins alone, without the orbital moments that spin–orbit coupling brings. The real moments on plutonium, and their order, may be quite different, or they may vanish.", "The magnetic order is undecided, since the lowest states are too close to rank with confidence."]}, "run_times": {"this_property": ["HSE06 single point with band energies, 2 runs (12 atoms, 3×3×3 k-mesh, bands at 8 k-points, spin-polarised): 6.1 to 7.7 min each on 16 vCPUs (Intel Xeon).", "PBEsol+U single point, 2 runs (12 atoms, 8 k-points, spin-polarised): 21 to 38 s each on 4 vCPUs (Intel Xeon).", "PBEsol+U search for the lowest filling of the orbitals (12 atoms, 8 k-points, spin-polarised, light settings): 1.7 min on 4 vCPUs (Intel Xeon).", "r²SCAN+rVV10 single point with independent-particle optics, 2 runs (12 atoms, 108 k-points, spin-polarised): 1.7 min (1 k-point for the optics, 43 empty bands) and 14 min (94 empty bands, k·p interpolation between the k-points) on 16 vCPUs (Intel Xeon).", "Together these used 7.9 vCPU-hours."]}}